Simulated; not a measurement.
{"formula": "Rb4Fe2O5", "space_group": "C2/c", "property": "lattice thermal conductivity", "of": {"temperature_K": 300}, "method": {"name": "the phonons' Boltzmann equation with three-phonon, four-phonon and isotope scattering but none by spins, and wave-like tunnelling between branches, on forces from r²SCAN+U", "program": "The DFT code, phono3py 4.13 and FourPhonon 1.3, with our own scripts for the force constants", "known_error": "In our test of r²SCAN near 300 K on 7 crystals with such strongly damped phonons, it was typically a factor of 1.4 from the measured value, and mostly too low. None of those was a metal or a magnet, or held hydrogen."}, "notes": ["The crystal is taken as perfectly ordered, and any mixing of its elements on one kind of site, as in a solid solution, would usually lower the conductivity, and greatly if their masses differ widely.", "The conductivity is a mean over directions, for the perfect lattice as it is at 0 K, whether or not that survives to this temperature.", "The force constants were fitted to the forces in 70 randomly displaced supercells, with Born charges found by perturbation theory with PBEsol+U, on the crystal as relaxed in that, with a U of 3.5 eV on Fe.", "The forces are those of the antiferromagnetic state that was calculated, at 0 K. Heat that the spins carry is left out, and so is their scattering of phonons. That scattering would lower the lattice's part, above all where the spins are disordered. In our test at 300 K, MnF₂, MnO and MnTe, and NiO and Fe₂O₃ with a U, came out at 0.7 to 1.4 times their measured conductivities, but Cr₂O₃ at 3.4 times.", "The strongest bonds set the cubic forces' share, which says little of a loosely held atom.", "The carriers' medians are weighted by the heat that each mode carries, and that of the free path needn't be the product of the other two. These medians follow whichever modes still carry the heat, so more scattering can raise them.", "Branches are counted from the lowest at each wavevector.", "The phonons' mesh has 294 wavevectors, and a listed mode's share of the heat is that of all its equivalent wavevectors together. The modes nearest Γ also stand for the longer waves that the mesh misses, so their shares, and those of the lowest frequencies, depend on the mesh. The four-phonon rates are sampled at random, so the lifetime and share of a mode that is scattered mostly that way can be far off.", "Tunnelling between branches is in the conductivity, and is left out of the shares of the heat and of the medians.", "An element's sites are numbered in the order in which the structure lists them.", "The heat capacity and the diffusivity too are the vibrations' alone.", "Wavevectors q are in the reciprocal axes of the conventional cell.", "The remaining notes are on the crystal's structure and ground state.", "In our tests on oxides, the gap in r²SCAN with a U missed measured ones by 0.5 eV on average, and was about as often too wide as too narrow.", "r²SCAN+U can choose the wrong magnetic order, or give one to a crystal that really has none."], "caution": "Some of these results are doubtful; see the notes after them.", "structure": {"cell": {"a": 7.122, "b": 17.53, "c": 7.255, "beta": 104.42}, "sites": [["Rb", "4e", 0, 0.0216, 0.25], ["Rb", "4e", 0, 0.4632, 0.25], ["Rb", "8f", 0.1466, 0.3211, 0.6133], ["Fe", "8f", 0.1494, 0.1549, 0.9032], ["O", "4c", 0.25, 0.25, 0], ["O", "8f", 0.1284, 0.1481, 0.6324], ["O", "8f", 0.2172, 0.4228, 0.9578]], "relaxed_in": "r²SCAN+U (U = 2.5 eV on Fe)", "starting_structure": "a calculated one from the Materials Project"}, "values": {"conductivity_W_per_m_K": 0.91, "conductivity_by_axis_W_per_m_K": {"a": 0.9, "b": 0.74, "c": 1.0}, "principal_conductivities_W_per_m_K": [0.74, 0.84, 1.1], "isotopically_pure_conductivity_W_per_m_K": 0.91, "conductivity_in_100_nm_grains_W_per_m_K": 0.83, "conductivity_by_axis_within_one_100_nm_grain_W_per_m_K": {"a": 0.83, "b": 0.66, "c": 0.92}, "frequency_below_which_heat_is_carried_in_100_nm_grains_cm-1": {"50%": 40, "90%": 323}, "percent_of_heat_by_the_lowest_three_branches_in_100_nm_grains": 55, "lattice_thermal_diffusivity_mm2_per_s": 0.51, "isochoric_heat_capacity_MJ_per_m3_K": 1.8, "heat_carriers": {"median_free_path_nm": 5.2, "median_speed_km_per_s": 1.9, "median_lifetime_ps": 2.8, "percent_of_heat_capacity_that_carries_half_the_heat": 1.1}, "frequency_below_which_heat_is_carried_cm-1": {"50%": 34, "90%": 307}, "percent_of_heat_by_frequency_cm-1": {"0 to 100": 74, "100 to 200": 7, "200 to 300": 8, "300 to 400": 4, "400 to 500": 1, "500 to 600": 2, "over 600": 3}, "percent_of_heat_by_branch": {"1": 21, "2": 26, "3": 14, "4": 2, "5": 2, "6": 1, "7 to 66": 34}, "modes_that_carry_the_most_heat": [{"branch": 3, "at": "q = (0, 1/3, 0)", "equivalent_wavevectors": 2, "frequency_cm-1": 25, "speed_km_per_s": 3.9, "lifetime_ps": 16, "percent_of_heat": 4.5}, {"branch": 2, "at": "q = (0, 0, 1/7)", "equivalent_wavevectors": 2, "frequency_cm-1": 17, "speed_km_per_s": 2.8, "lifetime_ps": 21, "percent_of_heat": 3.2}, {"branch": 2, "at": "q = (1/7, 0, 0)", "equivalent_wavevectors": 2, "frequency_cm-1": 17, "speed_km_per_s": 2.9, "lifetime_ps": 18, "percent_of_heat": 3.1}, {"branch": 1, "at": "q = (0, 1/3, 1/7)", "equivalent_wavevectors": 4, "frequency_cm-1": 20, "speed_km_per_s": 2.5, "lifetime_ps": 12, "percent_of_heat": 2.6}, {"branch": 3, "at": "q = (0, 0, 1/7)", "equivalent_wavevectors": 2, "frequency_cm-1": 24, "speed_km_per_s": 3.4, "lifetime_ps": 11, "percent_of_heat": 2.5}, {"branch": 2, "at": "q = (0, 1/3, 1/7)", "equivalent_wavevectors": 4, "frequency_cm-1": 21, "speed_km_per_s": 2.2, "lifetime_ps": 14, "percent_of_heat": 2.3}, {"branch": 1, "at": "q = (1/7, 1/3, 0)", "equivalent_wavevectors": 4, "frequency_cm-1": 19, "speed_km_per_s": 2.1, "lifetime_ps": 15, "percent_of_heat": 2.2}, {"branch": 2, "at": "q = (1/7, 1/3, −1/7)", "equivalent_wavevectors": 4, "frequency_cm-1": 25, "speed_km_per_s": 2.4, "lifetime_ps": 11, "percent_of_heat": 2.1}], "heat_capacity_weighted_anharmonic_linewidth_percent_of_frequency": 7.0, "cubic_forces_at_classical_thermal_displacements_percent_of_harmonic": 21, "four_phonon_percent_of_heat_carrying_phonons_scattering": 18, "tunnelling_percent_of_conductivity": 36}, "ground_state": {"method": "r²SCAN+U", "program": "dft", "energy_above_hull_meV_per_atom": 0, "magnetic_order": "antiferromagnetic"}, "notes_on_the_results": {"notes": ["The direction of the lowest principal value lies along b.", "The conductivity would be 15% higher without four-phonon scattering, and unchanged in the relaxation-time approximation.", "Our own correction for the longest sound waves, which phono3py's mesh samples poorly, gives 9% of the conductivity.", "The grains' walls are taken to scatter every phonon. The conductivity in grains includes 0.33 W/(m K) of tunnelling, which was calculated again with the walls' scattering added to the modes' widths. The values by axis within one grain include tunnelling.", "Tunnelling isn't calculated again for the mean values without four-phonon scattering and with one isotope of each element, but is held at 0.32 W/(m K).", "By the fitted force constants, the lowest optical mode at Γ is 33 cm⁻¹, moving the atoms mostly along c, with 90% of its kinetic energy on Rb (78% on Rb1); and the lowest mode of the waves that double the cell, at q = (1/2, 1/2, 1/2), is 23 cm⁻¹, with 61% of its kinetic energy on Rb (31% on Rb3 and 24% on Rb1), 22% on Fe and 18% on O. Under 40 cm⁻¹ the fit can be off by tens of cm⁻¹, and can hide a weak instability. A mode can be low because its atoms are heavy, so these shares needn't show which atom is held most loosely.", "At 300 K its phonons are strongly damped. Heat then also shifts their frequencies, which is left out, and can change the value by a third or more.", "A separate calculation of its harmonic spectrum, by frozen waves, found no imaginary mode at its own wavevectors.", "The remaining notes are on the crystal's structure and ground state.", "Learned potentials relaxed some other structures of this formula and put them higher, and DFT didn't calculate them, so one may still be lower."]}, "run_times": {"this_property": ["Drawing of randomly displaced supercells: 2 s on 4 vCPUs (AMD EPYC).", "r²SCAN+U single point, 74 runs (spin-polarised): from 16 s (66 atoms, 4 k-points) to 66 s (110 atoms, 4 k-points) on 16 vCPUs (AMD EPYC), summing to 41 min.", "PBEsol+U single point (22 atoms, 24 k-points, spin-polarised): 32 s on 4 vCPUs (AMD EPYC).", "PBEsol+U single point (22 atoms, 108 k-points, spin-polarised): 38 s on 16 vCPUs (AMD EPYC).", "PBEsol+U relaxation (22 atoms, 24 k-points, spin-polarised, 5 steps): 21 s on 16 vCPUs (AMD EPYC).", "PBEsol+U single point with band energies, 2 runs (22 atoms, 108 k-points, spin-polarised): 43 s (bands at 27 k-points) and 57 s (bands at 81 k-points) on 16 vCPUs (AMD EPYC).", "PBEsol+U DFPT permittivity and Born charges with their ground state (22 atoms, 36 k-points, further k-points of its own for the field's response, spin-polarised): 63 s on 16 vCPUs (AMD EPYC).", "phono3py and FourPhonon, phonon Boltzmann transport with three-phonon scattering and randomly sampled four-phonon processes, after a fit of force constants to given forces (22 atoms, 294 three-phonon q-points): 7.7 min on 16 vCPUs (AMD EPYC).", "Together these used 14 vCPU-hours."]}}